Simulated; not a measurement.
{"formula": "Na2CaP2O7", "space_group": "P-1", "property": "spin–orbit splittings at the band edges", "method": {"name": "r²SCAN with spin–orbit coupling", "program": "dft", "known_error": "In our tests on 11 semiconductors with no atom heavier than tellurium, r²SCAN's split-off energies were typically 5% under the measured ones (in Carrier and Wei, arXiv:cond-mat/0403409), while its gaps are usually too narrow, and its spin splittings have had only one test against measurement (Sakano et al., arXiv:1205.3005)."}, "notes": ["The bands, and so the gap, were made self-consistent with spin–orbit coupling, with no atom moved.", "The crystal has an inversion, which with time reversal keeps every level twofold, so no band's spins are split.", "Coordinates of k are in the reciprocal axes of the conventional cell.", "The remaining notes are on the crystal's structure and ground state.", "The gap in r²SCAN is typically 20 to 30% too narrow, by our tests."], "structure": {"cell": {"a": 5.393, "b": 7.084, "c": 8.847, "alpha": 68.86, "beta": 89.38, "gamma": 89.13}, "sites": [["Na", "2i", 0.2366, 0.3695, 0.0524], ["Na", "2i", 0.27, 0.2948, 0.4844], ["Ca", "2i", 0.2339, 0.7499, 0.2172], ["P", "2i", 0.2474, 0.6179, 0.6727], ["P", "2i", 0.2914, 0.9286, 0.8102], ["O", "2i", 0.0113, 0.4473, 0.2618], ["O", "2i", 0.1592, 0.1323, 0.7488], ["O", "2i", 0.1656, 0.7695, 0.9535], ["O", "2i", 0.2722, 0.8531, 0.6563], ["O", "2i", 0.2825, 0.6294, 0.4989], ["O", "2i", 0.4329, 0.0546, 0.1639], ["O", "2i", 0.4554, 0.5021, 0.7845]], "relaxed_in": "r²SCAN", "starting_structure": "a measured one from the Crystallography Open Database"}, "values": {"r²SCAN_gap_without_the_coupling_eV": 5.81, "r²SCAN_gap_with_the_coupling_eV": 5.81, "valence_top_at": "near k = (0.5, 0.13, 0.42)", "conduction_bottom_at": "Γ", "valence_spin_splitting_meV": 0, "valence_spin_splitting_coefficient_α_eV_Å": 0, "conduction_spin_splitting_meV": 0, "conduction_spin_splitting_coefficient_α_eV_Å": 0}, "ground_state": {"method": "r²SCAN", "program": "dft", "energy_above_hull_meV_per_atom": 1, "magnetic_order": "none"}, "notes_on_the_results": {"notes": ["Without the coupling, neither edge is a threefold level that lies clear of the other bands, so no split-off energy is given."]}, "run_times": {"this_property": ["r²SCAN+SOC single point with band energies (24 atoms, 36 k-points, with a search for the band edges over many further k-points): 20 s on 16 vCPUs (AMD EPYC)."]}}